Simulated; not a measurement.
{"formula": "Ni(NH3)2Br2", "space_group": "C2/m", "property": "effective masses", "method": {"name": "r²SCAN+U+rVV10 without spin–orbit coupling or phonons, as the bare bands' conductivity masses, averaged over each edge's carriers at 300 K", "program": "The DFT code and BoltzTraP2 26.3.1"}, "notes": ["A carrier's mass is the harmonic mean over directions.", "The distance to the next band is the least at one k-point, among the states within 0.1 eV of the edge.", "The moments are held in their order, which a real crystal may have lost at 300 K. Another order, even of nearly the same energy, can halve or double a heavy mass.", "Values are capped at 50 mₑ. A heavier mass is only rough, and the interpolation's noise can make it far too light.", "These masses can depend strongly on the U, and with the same U two codes differed by a quarter in one of our tests. Real carriers in such a crystal may hop as small polarons, which are left out.", "The remaining notes are on the crystal's structure and ground state.", "In our tests on oxides of divalent Mn or Ni, the gap in r²SCAN with a U was mostly too narrow, by up to 1.8 eV.", "r²SCAN+U+rVV10 can choose the wrong magnetic order, or give one to a crystal that really has none."], "caution": "Some of these results are doubtful; see the notes after them.", "values": {"electron_mass_mₑ": 3.7, "electron_masses_by_direction_mₑ": {"along c": 1.7, "along b": 4.5, "along a": "over 50"}, "electron_density_of_states_mass_mₑ": 7.9, "effective_density_of_conduction_states_at_300_K_per_cm3": 5.6e+20, "distance_to_the_next_conduction_band_of_its_spin_eV": 0.57, "hole_mass_mₑ": 3.3, "hole_masses_by_direction_mₑ": {"along c": 1.6, "along b": 4.1, "along a": 50}, "hole_density_of_states_mass_mₑ": 6.3, "effective_density_of_valence_states_at_300_K_per_cm3": 4e+20, "distance_to_the_next_valence_band_of_its_spin_eV": 0.13}, "structure": {"cell": {"a": 8.286, "b": 8.116, "c": 3.833, "beta": 91.07}, "sites": [["Ni", "2a", 0, 0, 0], ["N", "4i", 0.2452, 0, 0.0048], ["H", "4i", 0.2922, 0, 0.7617], ["H", "8j", 0.207, 0.3995, 0.8709], ["Br", "4h", 0, 0.2238, 0.5]], "relaxed_in": "r²SCAN+U+rVV10 (U = 2.4 eV on Ni)", "starting_structure": "a calculated one from the Alexandria database"}, "ground_state": {"method": "r²SCAN+U+rVV10", "program": "dft", "energy_above_hull_meV_per_atom": 0, "magnetic_order": "antiferromagnetic"}, "notes_on_the_results": {"notes": ["Electrons: 1.68 mₑ along c, 4.51 along b and 1300 along a, with a harmonic mean of 3.67. Their density-of-states mass, with all bands and valleys, is 7.89 mₑ. At the edge's own wavevector, the next band of its spin lies 0.82 eV higher. Among the states within 0.1 eV of the edge, that vertical distance falls to about 0.57 eV.", "The magnetic cell is twice as large as the crystal's primitive cell. That folds the bands, so the next band can be the same one, brought from another wavevector.", "The remaining notes are on the crystal's structure and ground state.", "The lowest calculated mixture of competing phases rests on the fitted energy of Ni, with which that metal's compounds are usually off by 0.1 eV for each of its atoms, and seldom by over 0.3. Alloys and other metal-rich compounds of Ni are left out in r²SCAN+U+rVV10, and one of them might lower the mixture."], "on_the_method": {"known_error": "We have no test on magnets or on bands as narrow as its electrons' and holes', whose masses depend strongly on the functional and the U, and whose real carriers often hop as small polarons."}}, "run_times": {"this_property": ["r²SCAN+U+rVV10 single point with band energies, 6 runs (22 atoms, 160 k-points, spin-polarised): from 13 s (bands at 70 k-points) to 42 s (bands at 287 k-points) on 16 vCPUs, summing to 2.6 min.", "BoltzTraP2, band interpolation and Boltzmann transport (22 atoms, 8 bands, 580 irreducible k-points): 7 s on 4 vCPUs (AMD EPYC).", "Together these used 42 vCPU-minutes."]}}